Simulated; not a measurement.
{"subject": "Diffusion of F along the coincidence interface of Mo(110) with TiN(001)", "series": ["Solutes and the host's own atoms diffusing along the coincidence interface of Mo(110) with TiN(001), in which the moving element changes", "Diffusion of F along interfaces of Mo (bcc), in which the liner or cap changes"], "method": "Plane-wave PAW r²SCAN, at a cutoff of 570 eV, with no spin–orbit coupling, zero-point energy, tunnelling or entropy. The periodic cell has 150 sites and one defect, 8.2 Å from its images. Its size is fixed, as are the atoms at its second interface, 13.4 Å away through the Mo and 8.8 Å on the other side. The perfect crystal's cell has 128 sites, and meshes that are about as dense. A learned potential proposed the defect's forms and the hops between them, some of several atoms at once, from 4.5 Å into the Mo, where heights are negative, to 1.0 Å beyond the interface. The guest wasn't tried on the sites of the TiN or inside that, where it may lie lower. An optimiser of ours then relaxed on r²SCAN's forces the forms that might be lowest, and the forms and saddles of the lowest routes, aiming at 0.03 eV/Å, on 5 k-points and with a Gaussian smearing of 0.25 eV. Those runs had no spin. Hops in which atoms pass from site to site in a ring round the cell were left out. Each relaxed hop was traced from end to end, in steps that move no atom by more than about 1 Å, so a short one may have no points but its ends and its top. No frequencies were calculated. Each energy is a single point on 30 k-points, with a search for lower electronic states, extrapolated from a smearing of 0.15 eV. There the program solves a few k-points and interpolates to the rest, and the search's trials take a coarser mesh. The other methods are such single points on r²SCAN's deciding structures, on 30 k-points, scaled to their own volume of Mo: PBEsol (510 eV, lengths × 0.9932) and RPBE (510 eV, lengths × 1.008). Lengths, charges and moments are r²SCAN's. A route is a chain of hops that carries F on without end, at least partly along the named direction, and its migration barrier is its highest point over that defect's lowest form. A guest and its vacancy or extra atom travel together, within about half the cell's width, so routes on which they part are left out. Each activation energy counts from the lowest state in its own cell, so where the interface binds the mover it can have a higher one than the crystal and still carry more. An activation energy adds the cost of forming that defect from the lowest state of F in the same cell, with the host's atoms taken from or given to the perfect crystal.", "known_errors": "In random cases without a gap, a second search, twice as hard and on another potential, changed the easiest direction's value by 0.03 eV on average (2% of the mean value), and by over 0.1 eV in 4 of 32, and the other direction's by 0.02 eV on average (1% of the mean value), and by over 0.1 eV in 3 of 32. In tests, mostly of metals' grain boundaries, a new search in a cell of about twice the area changed the easiest direction's value by 0.15 eV on average (8% of the mean value), and by over 0.1 eV in 7 of 12, and the other direction's by 0.13 eV on average (6% of the mean value), and by over 0.1 eV in 3 of 11. One ordered boundary or interface at 0 K isn't a real one, which is more disordered and has many routes.", "lab_check": "This sort missed its lab check, of activation energies along wires' interfaces. Differences between liners or caps were off by 0.39 eV, or 128% of their measured size. Real liners and caps are often amorphous, and ours are crystals.", "clean_interface": {"method": "r²SCAN", "surface_cells_of_wire_and_partner": [12, 10], "angle_between_their_shortest_lattice_vectors_deg": 26.2, "wire_strain_percent": 0, "partner_principal_strains_percent": [-1.9, -4.1], "wire_thickness_A": 13.4, "partner_thickness_A": 8.8, "wire_atoms_in_a_full_layer": 12, "wire_atoms_added_at_the_interface": -2, "wires_outer_layers": [{"atoms": 10, "spacing_from_the_partners_first_layer_A": 2.15}], "pairs_across_the_interface": {"Mo-N": {"shortest_A": 2.19, "within_2.7_A": {"pairs_per_nm2": 11.9, "mean_A": 2.21}}, "Mo-Ti": {"shortest_A": 2.7, "within_3.77_A": {"pairs_per_nm2": 47.5, "mean_A": 2.96}}}, "work_of_parting_one_layer_within_the_wire_J_m2": 5.0, "found_by": "learned potentials' searches over translations and the number of the wire's atoms, with the lowest forms relaxed in r²SCAN. The orientation and termination were chosen, and the interface was kept sharp."}, "in_the_perfect_crystal": [{"defect": "F on a site", "searched": {"PET-MAD": {"starts": 5, "forms": 1}, "r²SCAN": {"forms": 1}}, "forms": [{"form": "A", "F": {"neighbours_A": {"Mo": [2.16, 2.32, 2.32, 2.33, 2.33]}, "next_atom_beyond_those_A": 3.35, "Voronoi_volume_A3": 14.7, "from_the_nearest_Mo_site_A": 1.08, "Bader_charge_e": -0.79}, "over_the_lowest_form_eV": {"r²SCAN": 0.0}}], "lowest_form_over_the_lowest_state_of_F_here_eV": {"r²SCAN": 0.0, "PBEsol": 0.0, "RPBE": 0.0}}, {"defect": "F in place of Mo, with one Mo vacancy", "not_calculated": "The learned potential put this defect's forms, and any routes that it found, over 1 eV above another's."}, {"defect": "F as an interstitial", "searched": {"PET-MAD": {"starts": 18, "forms": 1, "paths": 12}, "r²SCAN": {"forms": 1, "paths": 4}}, "forms": [{"form": "A", "F": {"neighbours_A": {"Mo": [2.03, 2.03, 2.03, 2.04]}, "next_atom_beyond_those_A": 2.9, "Voronoi_volume_A3": 11.0, "Bader_charge_e": -0.82}, "over_the_lowest_form_eV": {"r²SCAN": 0.0}}], "lowest_form_over_the_lowest_state_of_F_here_eV": {"r²SCAN": 0.35, "PBEsol": 0.41, "RPBE": 0.51}, "main_hops": [{"hop": 1, "between_forms": ["A", "A"], "atoms_that_move_A": [["F", 1.58]], "F_at_the_top": {"neighbours_A": {"Mo": [1.99, 1.99, 2.07, 2.35, 2.36]}, "next_atom_beyond_those_A": 2.78, "Voronoi_volume_A3": 11.0, "Bader_charge_e": -0.83}, "top_over_its_two_ends_eV": {"r²SCAN": [0.22, 0.22]}, "top_over_the_lowest_form_eV": {"r²SCAN": 0.22}}], "lowest_route_in_any_direction": {"hops_in_a_repeat": 2, "repeat_A": 3.15, "highest_hop": 1, "migration_barrier_eV": {"r²SCAN": 0.22, "PBEsol": 0.24, "RPBE": 0.21}}}], "at_the_interface": [{"defect": "F on a site", "searched": {"PET-MAD": {"starts": 27, "forms": 13}, "r²SCAN": {"forms": 3}}, "forms": [{"form": "A", "F": {"height_A": -1.87, "neighbours_A": {"Mo": [2.11, 2.25, 2.26]}, "next_atom_beyond_those_A": 2.94, "Voronoi_volume_A3": 17.8, "from_the_nearest_Mo_site_A": 0.8, "Bader_charge_e": -0.78}, "over_the_lowest_form_eV": {"r²SCAN": 0.0}}], "lowest_form_over_the_lowest_state_of_F_here_eV": {"r²SCAN": 0.38, "PBEsol": 0.44, "RPBE": 0.11}}, {"defect": "F in place of Mo, with one Mo vacancy", "not_calculated": "The learned potential put this defect's forms, and any routes that it found, over 1 eV above another's."}, {"defect": "F as an interstitial", "searched": {"PET-MAD": {"starts": 192, "forms": 41, "paths": 200}, "r²SCAN": {"forms": 13, "paths": 18, "further_tops_looked_at": 19}}, "forms": [{"form": "A", "F": {"height_A": -0.78, "neighbours_A": {"Ti": [2.04], "Mo": [2.24, 2.27, 2.29]}, "next_atom_beyond_those_A": 2.64, "Voronoi_volume_A3": 12.8, "Bader_charge_e": -0.83}, "over_the_lowest_form_eV": {"r²SCAN": 0.0}}, {"form": "B", "F": {"height_A": -0.83, "neighbours_A": {"Ti": [2.09], "Mo": [2.23, 2.28, 2.38], "N": [2.54]}, "next_atom_beyond_those_A": 2.74, "Voronoi_volume_A3": 13.0, "Bader_charge_e": -0.84}, "over_the_lowest_form_eV": {"r²SCAN": 0.01}}, {"form": "C", "F": {"height_A": -0.83, "neighbours_A": {"Ti": [2.05], "Mo": [2.24, 2.28, 2.48], "N": [2.57]}, "next_atom_beyond_those_A": 2.74, "Voronoi_volume_A3": 13.1, "Bader_charge_e": -0.83}, "over_the_lowest_form_eV": {"r²SCAN": 0.03}}, {"form": "D", "F": {"height_A": -0.78, "neighbours_A": {"Ti": [2.05], "Mo": [2.2, 2.21, 2.32]}, "next_atom_beyond_those_A": 2.57, "Voronoi_volume_A3": 12.4, "Bader_charge_e": -0.83}, "over_the_lowest_form_eV": {"r²SCAN": 0.2}}, {"form": "E", "F": {"height_A": -0.78, "neighbours_A": {"Ti": [2.07], "Mo": [2.21, 2.24, 2.29]}, "next_atom_beyond_those_A": 2.63, "Voronoi_volume_A3": 12.4, "Bader_charge_e": -0.83}, "over_the_lowest_form_eV": {"r²SCAN": 0.3}}, {"form": "F", "F": {"height_A": -0.77, "neighbours_A": {"Ti": [2.06], "Mo": [2.21, 2.21]}, "next_atom_beyond_those_A": 2.43, "Voronoi_volume_A3": 12.4, "Bader_charge_e": -0.83}, "over_the_lowest_form_eV": {"r²SCAN": 0.35}}, {"form": "G", "F": {"height_A": -0.68, "neighbours_A": {"Mo": [2.16, 2.16], "Ti": [2.21, 2.21], "N": [2.41, 2.41]}, "next_atom_beyond_those_A": 2.99, "Voronoi_volume_A3": 12.7, "Bader_charge_e": -0.82}, "atoms_between_sites": ["F", "Mo", "Mo"], "host_atoms_well_off_their_sites": 2, "over_the_lowest_form_eV": {"r²SCAN": 0.74}}, {"form": "H", "F": {"height_A": -0.95, "neighbours_A": {"Mo": [2.19, 2.22, 2.32, 2.48], "Ti": [2.2], "N": [2.47]}, "next_atom_beyond_those_A": 2.77, "Voronoi_volume_A3": 12.8, "Bader_charge_e": -0.84}, "atoms_between_sites": ["F", "Mo"], "host_atoms_well_off_their_sites": 1, "over_the_lowest_form_eV": {"r²SCAN": 0.87}}, {"form": "I", "F": {"height_A": -0.7, "neighbours_A": {"Mo": [2.14, 2.18], "Ti": [2.14, 2.27], "N": [2.35, 2.47]}, "next_atom_beyond_those_A": 2.95, "Voronoi_volume_A3": 12.8, "Bader_charge_e": -0.82}, "atoms_between_sites": ["F", "Mo"], "host_atoms_well_off_their_sites": 1, "over_the_lowest_form_eV": {"r²SCAN": 0.96}}], "lowest_form_over_the_lowest_state_of_F_here_eV": {"r²SCAN": 0.0, "PBEsol": 0.0, "RPBE": 0.0}, "main_hops": [{"hop": 1, "between_forms": ["B", "A"], "atoms_that_move_A": [["F", 0.48]], "F_at_the_top": {"height_A": -0.8, "neighbours_A": {"Ti": [2.06], "Mo": [2.22, 2.32, 2.51, 2.54], "N": [2.65]}, "next_atom_beyond_those_A": 2.73, "Voronoi_volume_A3": 12.9, "Bader_charge_e": -0.83}, "top_over_its_two_ends_eV": {"r²SCAN": [0.01, 0.02]}, "top_over_the_lowest_form_eV": {"r²SCAN": 0.02}}, {"hop": 2, "between_forms": ["C", "A"], "atoms_that_move_A": [["F", 2.7]], "F_at_the_top": {"height_A": -0.93, "neighbours_A": {"Ti": [2.15], "Mo": [2.19, 2.25]}, "next_atom_beyond_those_A": 2.54, "Voronoi_volume_A3": 13.5, "Bader_charge_e": -0.84}, "top_over_its_two_ends_eV": {"r²SCAN": [0.12, 0.15]}, "top_over_the_lowest_form_eV": {"r²SCAN": 0.15}}, {"hop": 3, "between_forms": ["D", "D"], "atoms_that_move_A": [["F", 0.51]], "F_at_the_top": {"height_A": -0.77, "neighbours_A": {"Ti": [2.04], "Mo": [2.2, 2.2]}, "next_atom_beyond_those_A": 2.61, "Voronoi_volume_A3": 12.5, "Bader_charge_e": -0.83}, "top_over_its_two_ends_eV": {"r²SCAN": [0.02, 0.02]}, "top_over_the_lowest_form_eV": {"r²SCAN": 0.22}}, {"hop": 4, "between_forms": ["C", "F"], "atoms_that_move_A": [["F", 3.04]], "F_at_the_top": {"height_A": -0.9, "neighbours_A": {"Ti": [2.1], "Mo": [2.13, 2.19]}, "next_atom_beyond_those_A": 2.43, "Voronoi_volume_A3": 13.9, "Bader_charge_e": -0.83}, "top_over_its_two_ends_eV": {"r²SCAN": [0.83, 0.51]}, "top_over_the_lowest_form_eV": {"r²SCAN": 0.86}}, {"hop": 5, "between_forms": ["H", "G"], "atoms_that_move_A": [["F", 2.16]], "F_at_the_top": {"height_A": -0.83, "neighbours_A": {"Ti": [2.08], "Mo": [2.25, 2.27]}, "next_atom_beyond_those_A": 2.58, "Voronoi_volume_A3": 13.9, "Bader_charge_e": -0.84}, "top_over_its_two_ends_eV": {"r²SCAN": [0.04, 0.17]}, "top_over_the_lowest_form_eV": {"r²SCAN": 0.91}}, {"hop": 6, "between_forms": ["B", "D"], "atoms_that_move_A": [["F", 3.04]], "F_at_the_top": {"height_A": -0.89, "neighbours_A": {"Mo": [2.13, 2.15], "Ti": [2.14]}, "next_atom_beyond_those_A": 2.42, "Voronoi_volume_A3": 13.2, "Bader_charge_e": -0.84}, "top_over_its_two_ends_eV": {"r²SCAN": [0.98, 0.79]}, "top_over_the_lowest_form_eV": {"r²SCAN": 0.99}}, {"hop": 7, "between_forms": ["I", "E"], "atoms_that_move_A": [["F", 1.53], ["Mo", 0.99]], "F_at_the_top": {"height_A": -0.78, "neighbours_A": {"Ti": [2.1], "Mo": [2.14, 2.17]}, "next_atom_beyond_those_A": 2.45, "Voronoi_volume_A3": 13.1, "Bader_charge_e": -0.83}, "top_over_its_two_ends_eV": {"r²SCAN": [0.07, 0.72]}, "top_over_the_lowest_form_eV": {"r²SCAN": 1.02}}, {"hop": 8, "between_forms": ["I", "H"], "atoms_that_move_A": [["F", 0.85]], "F_at_the_top": {"height_A": -0.82, "neighbours_A": {"Mo": [2.14, 2.2, 2.68, 2.71], "Ti": [2.2, 2.53], "N": [2.39, 2.58]}, "next_atom_beyond_those_A": 3.31, "Voronoi_volume_A3": 13.0, "Bader_charge_e": -0.83}, "top_over_its_two_ends_eV": {"r²SCAN": [0.09, 0.18]}, "top_over_the_lowest_form_eV": {"r²SCAN": 1.04}}], "lowest_route_along_[-111]": {"hops_in_a_repeat": 8, "repeat_A": {"[-111]": 8.19, "[1-12]": 0.0}, "highest_hop": 6, "migration_barrier_eV": {"r²SCAN": 0.99, "PBEsol": 0.95, "RPBE": 0.88}}, "lowest_route_along_[1-12]": {"hops_in_a_repeat": 11, "repeat_A": {"[-111]": 1.82, "[1-12]": 10.29}, "highest_hop": 8, "migration_barrier_eV": {"r²SCAN": 1.04, "PBEsol": 1.06, "RPBE": 0.97}}}], "result": {"in the perfect crystal": {"carried_in_r²SCAN_by": "F as an interstitial", "activation_energy_eV": {"r²SCAN": 0.57, "PBEsol": 0.65, "RPBE": 0.71}}, "along [-111]": {"carried_in_r²SCAN_by": "F as an interstitial", "activation_energy_eV": {"r²SCAN": 0.99, "PBEsol": 0.95, "RPBE": 0.88}}, "along [1-12]": {"carried_in_r²SCAN_by": "F as an interstitial", "activation_energy_eV": {"r²SCAN": 1.04, "PBEsol": 1.06, "RPBE": 0.97}}, "segregation_energy_eV_negative_if_bound": {"r²SCAN": -3.24, "PBEsol": -3.16, "RPBE": -2.97}, "easiest_top_over_the_lowest_state_in_the_perfect_crystal_eV": {"r²SCAN": -2.26, "PBEsol": -2.21, "RPBE": -2.08}, "easiest_direction_less_the_perfect_crystal_eV": {"r²SCAN": 0.42, "PBEsol": 0.3, "RPBE": 0.17}, "agreement": "The methods agree on the sign. In r²SCAN, PBEsol and RPBE the activation energy is higher along the interface. They span 0.25 eV, or 60% of the largest.", "with_the_segregation_energy_counted": {"about": "That difference plus the segregation energy is the change in the activation energy of the flux of F, while it's dilute and in equilibrium with the perfect crystal. A strongly bound one soon fills its sites, and then gains less.", "easiest_direction_less_the_perfect_crystal_eV": {"r²SCAN": -2.83, "PBEsol": -2.87, "RPBE": -2.8}, "agreement": "The methods agree on the sign. In r²SCAN, PBEsol and RPBE that flux has a lower activation energy along the interface. They span 0.07 eV, or 2% of the largest."}, "log10_rates": {"about": "The common logarithm of (kT/h) exp(−E/kT), per second, with that activation energy as E. The prefactor is assumed, and entropies and correlation are left out, so it may be off by a few powers of ten.", "at_100_C": {"easiest direction": {"r²SCAN": -0.5, "PBEsol": 0.1, "RPBE": 1.0, "spread": 1.5}, "perfect crystal": {"r²SCAN": 5.2, "PBEsol": 4.1, "RPBE": 3.3, "spread": 1.9}}, "at_400_C": {"easiest direction": {"r²SCAN": 5.7, "PBEsol": 6.0, "RPBE": 6.6, "spread": 0.9}, "perfect crystal": {"r²SCAN": 8.9, "PBEsol": 8.3, "RPBE": 7.8, "spread": 1.1}}}}, "structures": {"of": "F as an interstitial, at the interface, relaxed in r²SCAN", "cell_A": [[8.1857, 0.0, 0.0], [1.819, 10.29, 0.0], [0.0, 0.0, 22.2019]], "interface_at_z_A": 11.1, "symbols": "Mo Mo Mo Mo Mo Mo Mo Mo Mo Mo Mo Mo Ti N Ti N Ti N Ti N Ti N Ti N Ti N Ti N Ti N Ti N Mo Mo Mo Mo Mo Mo Mo Mo Mo Mo Mo Mo Mo Mo Mo Mo Mo Mo Mo Mo Mo Mo Mo Mo Mo Mo Mo Mo Mo Mo Mo Mo Mo Mo Mo Mo Mo Mo Mo Mo Mo Mo Mo Mo Mo Mo Mo Mo Mo Mo Mo Mo Mo Mo Mo Mo Mo Mo Ti N Ti N Ti N Ti N Ti N Ti N Ti N Ti N Ti N Ti N Ti N Ti N Ti N Ti N Ti N Ti N Ti N Ti N Ti N Ti N Ti N Ti N Ti N Ti N Ti N Ti N Ti N Ti N Ti N Ti N F", "lowest_form_A": [[7.68, 1.22, 21.23], [2.3, 1.41, 21.02], [1.3, 3.85, 21.28], [8.7, 6.45, 21.28], [5.03, 1.29, 21.18], [4.08, 3.93, 20.91], [3.11, 6.45, 21.2], [2.32, 9.08, 21.23], [6.89, 3.86, 21.2], [5.91, 6.38, 20.91], [4.97, 9.02, 21.18], [7.7, 8.9, 21.02], [1.99, 4.15, 18.68], [8.09, 4.12, 18.71], [8.17, 2.11, 18.73], [6.09, 2.06, 18.51], [6.17, 0.06, 18.63], [4.09, 0.01, 18.45], [1.83, 8.19, 18.73], [7.98, 8.29, 18.67], [8.01, 6.15, 18.68], [5.99, 6.21, 18.71], [6.02, 4.1, 18.63], [4.01, 4.09, 18.71], [4.03, 2.01, 18.58], [2.02, 2.01, 18.67], [3.83, 10.24, 18.63], [8.18, 0.01, 18.63], [5.96, 8.29, 18.58], [3.91, 8.24, 18.51], [3.98, 6.2, 18.63], [1.91, 6.19, 18.71], [8.63, 10.24, 1.15], [1.37, 0.03, 1.16], [0.46, 2.54, 1.17], [7.7, 5.14, 1.15], [4.09, -0.01, 1.06], [3.18, 2.59, 1.11], [2.31, 5.13, 1.15], [9.54, 7.73, 1.17], [5.88, 2.57, 1.09], [5.0, 5.14, 1.09], [4.12, 7.71, 1.1], [6.82, 7.68, 1.1], [7.71, 8.98, 3.34], [2.29, 8.98, 3.36], [7.72, 1.27, 3.36], [6.81, 3.84, 3.35], [5.01, 8.97, 3.34], [2.29, 1.26, 3.34], [1.36, 3.83, 3.36], [8.64, 6.41, 3.36], [5.0, 1.27, 3.35], [4.1, 3.83, 3.34], [3.19, 6.4, 3.35], [5.9, 6.41, 3.35], [6.81, 7.67, 5.58], [9.53, 7.68, 5.56], [6.82, -0.06, 5.55], [5.9, 2.52, 5.57], [4.1, 7.68, 5.56], [1.37, -0.04, 5.56], [0.47, 2.53, 5.55], [7.73, 5.1, 5.56], [4.1, -0.03, 5.57], [3.18, 2.55, 5.58], [2.29, 5.11, 5.57], [5.0, 5.11, 5.59], [5.92, 6.36, 7.83], [8.68, 6.42, 7.78], [7.69, 8.95, 7.78], [4.97, 1.21, 7.75], [3.12, 6.36, 7.75], [2.27, 8.98, 7.77], [7.74, 1.21, 7.74], [6.9, 3.84, 7.75], [4.94, 8.88, 7.84], [2.29, 1.23, 7.77], [1.37, 3.77, 7.79], [4.14, 3.82, 7.83], [5.8, 4.25, 10.09], [7.77, 5.88, 10.11], [6.24, 8.31, 10.06], [2.1, 4.61, 10.08], [1.59, 7.96, 10.02], [6.58, -0.14, 9.91], [4.24, 6.33, 10.09], [3.62, 10.14, 9.94], [8.43, 2.42, 9.92], [3.41, 2.34, 9.91], [8.1, 4.14, 12.22], [6.03, 4.13, 12.25], [6.07, 2.09, 12.36], [4.03, 2.09, 12.07], [4.08, 0.05, 12.07], [2.03, 0.04, 12.16], [7.99, 8.23, 12.16], [5.96, 8.28, 12.21], [5.99, 6.21, 12.24], [3.95, 6.24, 12.25], [3.98, 4.17, 12.21], [1.94, 4.17, 12.26], [1.97, 2.1, 12.16], [8.12, 2.1, 12.14], [8.19, 0.03, 12.16], [6.15, 0.04, 12.13], [3.91, 8.28, 12.16], [1.85, 8.24, 12.2], [1.89, 6.22, 12.26], [8.03, 6.19, 12.28], [6.03, 4.14, 14.37], [3.99, 4.14, 14.36], [4.03, 2.08, 14.3], [1.99, 2.08, 14.32], [2.04, 0.02, 14.27], [8.18, 0.02, 14.3], [5.95, 8.28, 14.3], [3.9, 8.26, 14.3], [3.95, 6.21, 14.35], [1.9, 6.2, 14.37], [1.95, 4.15, 14.36], [8.09, 4.14, 14.37], [8.14, 2.08, 14.32], [6.09, 2.08, 14.35], [6.14, 0.02, 14.32], [4.08, 0.03, 14.24], [1.85, 8.26, 14.32], [8.0, 8.26, 14.33], [8.03, 6.2, 14.37], [5.99, 6.2, 14.37], [3.99, 4.13, 16.54], [1.95, 4.13, 16.53], [1.99, 2.06, 16.5], [8.14, 2.07, 16.5], [8.18, 0.02, 16.49], [6.14, 0.01, 16.46], [3.9, 8.26, 16.46], [1.86, 8.25, 16.5], [1.9, 6.2, 16.51], [8.05, 6.19, 16.54], [8.1, 4.12, 16.52], [6.04, 4.14, 16.51], [6.1, 2.06, 16.42], [4.03, 2.07, 16.46], [4.08, 0.02, 16.44], [2.04, 0.02, 16.45], [8.01, 8.26, 16.51], [5.95, 8.25, 16.45], [6.0, 6.2, 16.53], [3.95, 6.19, 16.5], [6.21, 2.06, 10.32]], "top_of_the_easiest_route_A": [[7.68, 1.22, 21.23], [2.3, 1.41, 21.02], [1.3, 3.85, 21.28], [8.7, 6.45, 21.28], [5.03, 1.29, 21.18], [4.08, 3.93, 20.91], [3.11, 6.45, 21.2], [2.32, 9.08, 21.23], [6.89, 3.86, 21.2], [5.91, 6.38, 20.91], [4.97, 9.02, 21.18], [7.7, 8.9, 21.02], [1.99, 4.15, 18.68], [8.09, 4.12, 18.71], [8.17, 2.11, 18.73], [6.09, 2.06, 18.51], [6.17, 0.06, 18.63], [4.09, 0.01, 18.45], [1.83, 8.19, 18.73], [7.98, 8.29, 18.67], [8.01, 6.15, 18.68], [5.99, 6.21, 18.71], [6.02, 4.1, 18.63], [4.01, 4.09, 18.71], [4.03, 2.01, 18.58], [2.02, 2.01, 18.67], [3.83, 10.24, 18.63], [8.18, 0.01, 18.63], [5.96, 8.29, 18.58], [3.91, 8.24, 18.51], [3.98, 6.2, 18.63], [1.91, 6.19, 18.71], [8.64, 10.26, 1.15], [1.38, 0.04, 1.16], [0.47, 2.55, 1.17], [7.71, 5.16, 1.15], [4.1, 0.0, 1.06], [3.19, 2.6, 1.11], [2.32, 5.14, 1.15], [9.56, 7.75, 1.17], [5.89, 2.58, 1.1], [5.01, 5.15, 1.09], [4.13, 7.72, 1.09], [6.83, 7.7, 1.11], [7.74, 9.01, 3.34], [2.31, 9.01, 3.36], [7.74, 1.29, 3.36], [6.84, 3.86, 3.36], [5.03, 9.0, 3.34], [2.31, 1.29, 3.34], [1.38, 3.86, 3.35], [8.66, 6.44, 3.36], [5.02, 1.3, 3.34], [4.13, 3.86, 3.34], [3.22, 6.43, 3.36], [5.93, 6.44, 3.34], [6.86, 7.71, 5.58], [9.58, 7.72, 5.56], [6.86, 0.0, 5.57], [5.94, 2.59, 5.56], [4.14, 7.72, 5.55], [1.41, -0.0, 5.58], [0.49, 2.56, 5.57], [7.76, 5.14, 5.57], [4.14, 0.0, 5.54], [3.22, 2.59, 5.57], [2.31, 5.14, 5.56], [5.04, 5.15, 5.59], [5.94, 6.4, 7.83], [8.73, 6.44, 7.8], [7.78, 8.92, 7.76], [5.01, 1.33, 7.73], [3.17, 6.44, 7.74], [2.35, 9.04, 7.79], [7.79, 1.26, 7.78], [6.92, 3.9, 7.78], [5.08, 9.02, 7.83], [2.33, 1.29, 7.77], [1.41, 3.84, 7.78], [4.14, 3.89, 7.83], [5.7, 4.16, 10.09], [7.81, 5.9, 10.11], [6.03, 8.14, 10.17], [2.19, 4.61, 10.11], [1.71, 7.9, 9.99], [5.59, -0.17, 9.94], [4.19, 6.28, 10.12], [3.75, 10.11, 9.98], [8.68, 2.5, 9.86], [3.65, 2.15, 10.01], [8.09, 4.11, 12.23], [6.02, 4.1, 12.23], [6.05, 2.07, 12.16], [3.99, 2.07, 12.19], [4.03, 0.02, 12.13], [1.99, 0.01, 12.18], [7.98, 8.22, 12.15], [5.92, 8.23, 12.26], [5.99, 6.15, 12.28], [3.94, 6.21, 12.28], [3.97, 4.14, 12.22], [1.94, 4.16, 12.27], [1.98, 2.08, 12.16], [8.14, 2.09, 12.16], [8.14, 0.02, 12.06], [6.1, -0.0, 12.15], [3.86, 8.25, 12.19], [1.82, 8.25, 12.17], [1.87, 6.21, 12.23], [8.02, 6.17, 12.27], [6.03, 4.11, 14.34], [3.98, 4.12, 14.36], [4.02, 2.06, 14.31], [1.98, 2.07, 14.32], [2.01, 0.01, 14.3], [8.16, 0.01, 14.26], [5.94, 8.25, 14.32], [3.88, 8.25, 14.31], [3.94, 6.2, 14.38], [1.89, 6.19, 14.37], [1.94, 4.13, 14.37], [8.08, 4.12, 14.36], [8.13, 2.06, 14.33], [6.07, 2.06, 14.27], [6.12, 0.01, 14.3], [4.07, 0.01, 14.27], [1.83, 8.25, 14.3], [7.98, 8.24, 14.32], [8.03, 6.18, 14.37], [5.98, 6.18, 14.39], [3.99, 4.12, 16.54], [1.94, 4.12, 16.54], [1.98, 2.06, 16.51], [8.13, 2.06, 16.5], [8.17, 0.01, 16.49], [6.13, 0.01, 16.45], [3.88, 8.25, 16.46], [1.85, 8.25, 16.49], [1.89, 6.19, 16.52], [8.04, 6.18, 16.54], [8.09, 4.11, 16.5], [6.04, 4.12, 16.5], [6.1, 2.05, 16.44], [4.03, 2.06, 16.46], [4.08, 0.01, 16.44], [2.03, 0.01, 16.45], [8.0, 8.25, 16.52], [5.95, 8.24, 16.46], [6.0, 6.19, 16.53], [3.94, 6.18, 16.51], [6.79, 1.6, 10.21]]}, "run_times": ["search for forms and paths on the learned potential PET-MAD, 22 runs (127 to 151 atoms): 1 to 1,073 s each on 8 vCPUs (AMD EPYC, AMD EPYC 9755, Intel Xeon).", "search for forms and paths on the learned potential PET-MAD, 2 runs (149 to 151 atoms): 2,726 to 4,155 s each on 16 vCPUs (AMD EPYC 9755, Intel Xeon 6975P-C).", "force constants on the learned potential PET-MAD, from which DFT's optimiser starts, 14 runs (150 to 151 atoms): 44 to 244 s each on 8 vCPUs (AMD EPYC 9755).", "r²SCAN relaxations of forms, paths and saddles in the DFT code, 18 runs (150 to 151 atoms): 24 to 284 s each on one H100.", "r²SCAN single point, with a search for lower electronic states, in the DFT code, 19 runs (150 to 151 atoms): 45 to 57 s each on one H100.", "PBEsol stresses of the perfect crystal, for its lattice, in the DFT code (1 atoms): 5 s on 16 vCPUs (AMD EPYC).", "PBEsol single point, with a search for lower electronic states, in the DFT code, 7 runs (150 to 151 atoms): 27 to 31 s each on one H100.", "RPBE stresses of the perfect crystal, for its lattice, in the DFT code (1 atoms): 4 s on 16 vCPUs (AMD EPYC).", "RPBE single point, with a search for lower electronic states, in the DFT code, 7 runs (150 to 151 atoms): 26 to 34 s each on one H100.", "r²SCAN relaxations of forms, paths and saddles in the DFT code, 5 runs (128 to 129 atoms): 167 to 775 s each on 16 vCPUs (AMD EPYC).", "r²SCAN single point, with a search for lower electronic states, in the DFT code, 3 runs (128 to 129 atoms): 37 to 40 s each on one H200.", "PBEsol single point, with a search for lower electronic states, in the DFT code, 3 runs (128 to 129 atoms): 29 to 32 s each on one H200.", "RPBE single point, with a search for lower electronic states, in the DFT code, 3 runs (128 to 129 atoms): 16 to 25 s each on one H200.", "r²SCAN relaxations of forms, paths and saddles in the DFT code, in which at least one calculation stopped for want of memory, 5 runs: 123 to 433 s each on 8 vCPUs (AMD EPYC).", "r²SCAN relaxations of forms, paths and saddles in the DFT code (129 atoms): 398 s on 32 vCPUs (AMD EPYC).", "r²SCAN single point, with a search for lower electronic states, in the DFT code (128 atoms): 310 s on 16 vCPUs (AMD EPYC).", "PBEsol single point, with a search for lower electronic states, in the DFT code (128 atoms): 219 s on 16 vCPUs (AMD EPYC).", "RPBE single point, with a search for lower electronic states, in the DFT code (128 atoms): 174 s on 16 vCPUs (AMD EPYC)."]}